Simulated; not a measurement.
{"formula": "CaTeO4", "space_group": "P2_1/c", "property": "band gap", "method": {"name": "HSE06, without phonons or spin–orbit coupling, but for the values that name the coupling", "program": "dft", "known_error": "In our tests on 150 semiconductors to which it gave 1 to 4 eV, HSE06 missed the measured gap by 0.3 eV on average, and was up to about 1 eV too narrow in ionic ones."}, "notes": ["The change that spin–orbit coupling makes to the gap is from HSE06 made self-consistent with it.", "Coordinates of k are in the reciprocal axes of the conventional cell."], "values": {"band_gap_eV": 3.5, "gap_type": "indirect", "valence_top_at": "zone-boundary point k = (0.5, 0, 0)", "conduction_bottom_at": "Γ", "least_direct_gap_eV": 3.68, "least_direct_gap_at": "Γ", "band_gap_with_spin_orbit_eV": 3.51, "least_direct_gap_with_spin_orbit_eV": 3.68}, "structure": {"cell": {"a": 5.828, "b": 4.957, "c": 5.563, "beta": 106.06}, "sites": [["Ca", "2a", 0, 0, 0], ["Te", "2d", 0.5, 0, 0.5], ["O", "4e", 0.1986, 0.1478, 0.3987], ["O", "4e", 0.3727, 0.7478, 0.7113]], "relaxed_in": "r²SCAN", "starting_structure": "a calculated one from the Alexandria database"}, "ground_state": {"method": "r²SCAN", "program": "dft", "energy_above_hull_meV_per_atom": 30, "band_gap_eV": 2.41, "band_gap_with_spin_orbit_eV": 2.41, "magnetic_order": "none"}, "notes_on_the_results": {"notes": ["The remaining notes are on the crystal's structure and ground state.", "The crystal lies 30 meV per atom above another structure of this formula, one from the Materials Project in space group Pbcn."]}, "run_times": {"this_property": ["HSE06 single point, 2 runs (12 atoms): 8 s (24 k-points) and 14 s (64 k-points) on 16 vCPUs (AMD EPYC).", "HSE06+SOC single point (12 atoms, 24 k-points): 41 s on 16 vCPUs (AMD EPYC).", "Together these used 17 vCPU-minutes."]}}